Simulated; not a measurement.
{"material": "monolayer Bi₂Te₃ on NbSe₂", "family": "contacts to monolayer semiconductors", "design": {"channel": "Bi2Te3", "contact": "NbSe2", "face": null}, "system": "monolayer Bi₂Te₃ on NbSe₂", "channel": "Bi₂Te₃", "contact": "NbSe₂", "contact_structure": "2H", "contact_face": "(0001)", "method": "One unstrained sheet on a slab of the contact, relaxed in r²SCAN+rVV10 by our DFT code, with 0.1 eV of Gaussian smearing, from a structure that the learned potential PET-MAD had chosen and relaxed. The Fermi level and the electrostatic potential are from r²SCAN+rVV10 single points in our DFT code. The work of separation is from r²SCAN+rVV10 single points on the whole and its two parts, in our DFT code. The free sheet's HSE06 band edges, from our DFT code, with spin–orbit shifts from HSE06 runs with and without the coupling in our DFT code, are placed by the electrostatic potential at the sheet's innermost atoms. The values are the cells' weighted mean. The check against measurements used spin–orbit shifts from r²SCAN+rVV10 in VASP, and wasn't repeated with the shifts that are used here.", "check_against_measurements": {"summary": "Against published spectra of 18 monolayers on clean conductors (such as those of Bruix et al.), hole barriers were 0.20 eV off (root mean square, and 0.64 at worst), and the change from one channel to another 0.13 eV off, while three monolayer transistors' electron barriers (Xing et al. and Liu et al.) were 0.16 to 0.63 eV under the calculated ones. The change from one contact to another is much less sure: in those spectra it was 0.23 eV off, no better than predicting no change (0.20), and in devices, mostly of thicker flakes that were calculated as one sheet, it was 0.34 eV off against 0.42, a gain that rests on one laboratory's series, with only 5 of 14 large calculated changes measured at half their size or more. One more measured contact gave no result, as its relaxation didn't settle. A later comparison, with one spectrum each of MoSSe, WSSe, PtTe₂, phosphorene, arsenene and PbI₂ (such as that of Sakano et al.), was worse: their hole barriers were 0.38 eV off (0.73 for phosphorene), and a change of channel 0.41 eV, against 0.73 for predicting none. Beyond those, only the dichalcogenides of Mo and W, PtSe₂, InSe and GaSe were compared. The other properties, the metallic compounds and most of the other contacts weren't.", "properties": {"electron barrier": {"bar": "missed, with an error of 0.23 eV in a change of contact in spectra, against 0.20 for predicting no change, though it met the bar in devices and, over all the spectra, for a change of channel", "least_change_taken_as_resolved": "0.45 eV"}, "hole barrier": {"bar": "missed, with an error of 0.23 eV in a change of contact in spectra, against 0.20 for predicting no change, though it met the bar in devices and, over all the spectra, for a change of channel", "least_change_taken_as_resolved": "0.45 eV"}}, "failed": {"a barrier's change between two contacts, against spectra": "an error in a change of 0.23 eV, against a bar of 0.40 and 0.20 for predicting no change, though it beat that against devices"}}, "limits": "This is an ideal, clean and static contact to an undoped sheet, unlike a metal that is evaporated straight onto one. The free sheet's edges are moved rigidly, which leaves out the contact's screening of the gap and the mixing of their states. Barriers read from transistors can be far lower. Only pure Fe, Co and Ni have spin, and no charge density wave is looked for, though a contact's free top layer can relax into one. The sheet can shift one thin slab's work function by up to about 0.3 eV.", "definitions": "The electron barrier is the sheet's conduction edge less the Fermi level, and the hole barrier the Fermi level less its valence edge. The spacing is between the two facing planes of atoms. The work of separation parts the two without letting either relax.", "free_sheet": {"structure": "quintuple layer", "lattice_A": [4.372, 4.372], "ionisation_energy_eV": 5.577, "electron_affinity_eV": 5.139}, "values": {"electron_barrier_eV": 0.243, "hole_barrier_eV": 0.195, "work_function_of_slab_underside_eV": 5.805, "vacuum_level_change_on_adding_sheet_eV": -0.415, "rigid_work_of_separation_J_per_m2": 0.279, "spacing_between_outer_planes_A": 3.376}, "cells": [{"contact_thickness": "2 layers", "contact_strains": [0.0024, 0.0024], "area_A2": 198.65, "weight": 1, "values": {"electron_barrier_eV": 0.243, "hole_barrier_eV": 0.195, "work_function_of_slab_underside_eV": 5.805, "vacuum_level_change_on_adding_sheet_eV": -0.415, "rigid_work_of_separation_J_per_m2": 0.279, "spacing_between_outer_planes_A": 3.376}, "largest_force_eV_per_A": 0.036, "structure_from_learned_potential": {"cell_A": [[-0.0, 15.145, 0.0], [-13.116, -7.573, 0.0], [0.0, 0.0, 34.603]], "symbols": ["Bi", "Bi", "Te", "Te", "Te", "Bi", "Bi", "Te", "Te", "Te", "Bi", "Bi", "Te", "Te", "Te", "Bi", "Bi", "Te", "Te", "Te", "Bi", "Bi", "Te", "Te", "Te", "Bi", "Bi", "Te", "Te", "Te", "Bi", "Bi", "Te", "Te", "Te", "Bi", "Bi", "Te", "Te", "Te", "Bi", "Bi", "Te", "Te", "Te", "Bi", "Bi", "Te", "Te", "Te", "Bi", "Bi", "Te", "Te", "Te", "Bi", "Bi", "Te", "Te", "Te", "Se", "Se", "Se", "Se", "Se", "Se", "Se", "Se", "Se", "Se", "Se", "Se", "Se", "Se", "Se", "Se", "Se", "Se", "Se", "Nb", "Nb", "Nb", "Nb", "Nb", "Nb", "Nb", "Nb", "Nb", "Nb", "Nb", "Nb", "Nb", "Nb", "Nb", "Nb", "Nb", "Nb", "Nb", "Se", "Se", "Se", "Se", "Se", "Se", "Se", "Se", "Se", "Se", "Se", "Se", "Se", "Se", "Se", "Se", "Se", "Se", "Se", "Se", "Se", "Se", "Se", "Se", "Se", "Se", "Se", "Se", "Se", "Se", "Se", "Se", "Se", "Se", "Se", "Se", "Se", "Se", "Nb", "Nb", "Nb", "Nb", "Nb", "Nb", "Nb", "Nb", "Nb", "Nb", "Nb", "Nb", "Nb", "Nb", "Nb", "Nb", "Nb", "Nb", "Nb", "Se", "Se", "Se", "Se", "Se", "Se", "Se", "Se", "Se", "Se", "Se", "Se", "Se", "Se", "Se", "Se", "Se", "Se", "Se"], "positions_A": [[-23.199, -2.636, 25.874], [-23.186, -0.099, 21.731], [-21.017, -1.374, 23.818], [-23.159, -2.626, 20.005], [-23.196, -0.105, 27.597], [-18.826, -2.634, 25.875], [-18.838, -0.107, 21.731], [-16.643, -1.362, 23.824], [-18.829, -2.634, 19.994], [-18.824, -0.095, 27.598], [-21.01, 1.152, 25.873], [-21.004, 3.684, 21.73], [-18.818, 2.419, 23.808], [-21.013, 1.166, 20.003], [-21.009, 3.684, 27.596], [-23.192, 4.946, 25.873], [-23.177, 7.45, 21.733], [-20.995, 6.204, 23.818], [-23.193, 4.927, 20.006], [-23.202, 7.468, 27.599], [-16.636, 1.156, 25.87], [-16.641, 3.697, 21.727], [-14.447, 2.423, 23.8], [-16.672, 1.161, 20.017], [-16.63, 3.685, 27.602], [-18.814, 4.941, 25.875], [-18.812, 7.477, 21.723], [-16.626, 6.21, 23.82], [-18.83, 4.972, 20.002], [-18.822, 7.467, 27.601], [-21.005, 8.727, 25.873], [-20.994, 11.245, 21.722], [-18.82, 9.993, 23.838], [-20.988, 8.72, 19.997], [-21.015, 11.254, 27.602], [-12.265, 1.158, 25.871], [-12.248, 3.683, 21.723], [-10.079, 2.415, 23.813], [-12.255, 1.13, 20.028], [-12.267, 3.68, 27.603], [-14.449, 4.942, 25.871], [-14.441, 7.495, 21.733], [-12.265, 6.208, 23.808], [-14.444, 4.985, 20.025], [-14.443, 7.467, 27.6], [-16.635, 8.732, 25.875], [-16.644, 11.256, 21.721], [-14.452, 10.008, 23.828], [-16.636, 8.752, 19.995], [-16.637, 11.262, 27.602], [-12.268, 8.732, 25.873], [-12.262, 11.254, 21.733], [-10.077, 9.997, 23.804], [-12.254, 8.747, 20.004], [-12.264, 11.259, 27.598], [-14.454, 12.523, 25.876], [-14.464, 15.029, 21.726], [-12.265, 13.787, 23.809], [-14.47, 12.498, 20.002], [-14.453, 15.052, 27.603], [-11.748, -4.376, 16.725], [-8.289, -3.984, 16.73], [-10.382, -1.163, 16.684], [-12.453, 1.619, 16.576], [-6.922, -0.798, 16.724], [-9.025, 2.015, 16.677], [-11.094, 4.77, 16.631], [-3.458, -0.438, 16.701], [-5.54, 2.393, 16.743], [-7.619, 5.188, 16.72], [-9.687, 7.962, 16.721], [-0.021, -0.037, 16.683], [-2.069, 2.786, 16.731], [-4.122, 5.601, 16.709], [-6.196, 8.374, 16.703], [-0.683, 6.018, 16.658], [-2.734, 8.781, 16.6], [-4.816, 11.533, 16.666], [-1.388, 11.924, 16.586], [-10.131, -3.187, 15.061], [-6.682, -2.793, 15.053], [-8.743, 0.006, 15.039], [-10.81, 2.797, 14.95], [-5.303, 0.4, 15.069], [-7.366, 3.192, 15.058], [-9.443, 5.983, 15.034], [-1.864, 0.799, 15.049], [-3.921, 3.58, 15.076], [-5.991, 6.364, 15.058], [-8.065, 9.162, 15.066], [-11.52, -6.372, 15.057], [-0.47, 3.984, 15.052], [-2.542, 6.755, 14.987], [-4.622, 9.55, 14.989], [-12.188, -0.406, 14.966], [-1.164, 9.96, 14.896], [-3.249, 12.757, 14.98], [-12.905, 5.593, 14.957], [-11.744, -4.381, 13.399], [-8.298, -3.996, 13.404], [-10.331, -1.215, 13.365], [-12.415, 1.58, 13.291], [-6.9, -0.801, 13.395], [-8.946, 1.985, 13.358], [-11.042, 4.805, 13.329], [-3.477, -0.373, 13.373], [-5.529, 2.388, 13.408], [-7.603, 5.174, 13.391], [-9.682, 7.983, 13.396], [-0.021, 0.042, 13.366], [-2.094, 2.795, 13.4], [-4.178, 5.548, 13.382], [-6.255, 8.342, 13.382], [-0.7, 5.951, 13.347], [-2.802, 8.737, 13.308], [-4.871, 11.553, 13.353], [-1.411, 11.98, 13.296], [-11.966, -2.391, 10.32], [-8.514, -1.993, 10.32], [-10.585, 0.797, 10.32], [-12.656, 3.587, 10.32], [-7.133, 1.196, 10.32], [-9.204, 3.986, 10.32], [-11.275, 6.776, 10.32], [-3.682, 1.594, 10.32], [-5.753, 4.384, 10.32], [-7.824, 7.174, 10.32], [-9.895, -5.181, 10.32], [-0.23, 1.993, 10.32], [-2.301, 4.783, 10.32], [-4.372, 7.573, 10.32], [-6.443, 10.363, 10.32], [-0.92, 7.971, 10.32], [-2.991, 10.761, 10.32], [-5.062, -1.594, 10.32], [-1.611, 13.95, 10.32], [-10.125, -3.188, 8.668], [-6.673, -2.79, 8.668], [-8.744, 0.0, 8.668], [-10.815, 2.79, 8.668], [-5.292, 0.399, 8.668], [-7.364, 3.188, 8.668], [-9.434, 5.978, 8.668], [-1.841, 0.797, 8.668], [-3.912, 3.587, 8.668], [-5.983, 6.377, 8.668], [-8.054, 9.167, 8.668], [-11.505, -6.377, 8.668], [-0.46, 3.986, 8.668], [-2.531, 6.776, 8.668], [-4.602, 9.565, 8.668], [-12.196, -0.399, 8.668], [-1.15, 9.964, 8.668], [-3.222, 12.754, 8.668], [-12.886, 5.58, 8.668], [-11.966, -2.391, 7.0], [-8.514, -1.993, 7.0], [-10.585, 0.797, 7.0], [-12.656, 3.587, 7.0], [-7.133, 1.196, 7.0], [-9.204, 3.986, 7.0], [-11.275, 6.776, 7.0], [-3.682, 1.594, 7.0], [-5.753, 4.384, 7.0], [-7.824, 7.174, 7.0], [-9.895, -5.181, 7.0], [-0.23, 1.993, 7.0], [-2.301, 4.783, 7.0], [-4.372, 7.573, 7.0], [-6.443, 10.363, 7.0], [-0.92, 7.971, 7.0], [-2.991, 10.761, 7.0], [-5.062, -1.594, 7.0], [-1.611, 13.95, 7.0]]}, "structure_after_dft": {"cell_A": [[-0.0, 15.145, 0.0], [-13.116, -7.573, 0.0], [0.0, 0.0, 34.603]], "symbols": ["Bi", "Bi", "Te", "Te", "Te", "Bi", "Bi", "Te", "Te", "Te", "Bi", "Bi", "Te", "Te", "Te", "Bi", "Bi", "Te", "Te", "Te", "Bi", "Bi", "Te", "Te", "Te", "Bi", "Bi", "Te", "Te", "Te", "Bi", "Bi", "Te", "Te", "Te", "Bi", "Bi", "Te", "Te", "Te", "Bi", "Bi", "Te", "Te", "Te", "Bi", "Bi", "Te", "Te", "Te", "Bi", "Bi", "Te", "Te", "Te", "Bi", "Bi", "Te", "Te", "Te", "Se", "Se", "Se", "Se", "Se", "Se", "Se", "Se", "Se", "Se", "Se", "Se", "Se", "Se", "Se", "Se", "Se", "Se", "Se", "Nb", "Nb", "Nb", "Nb", "Nb", "Nb", "Nb", "Nb", "Nb", "Nb", "Nb", "Nb", "Nb", "Nb", "Nb", "Nb", "Nb", "Nb", "Nb", "Se", "Se", "Se", "Se", "Se", "Se", "Se", "Se", "Se", "Se", "Se", "Se", "Se", "Se", "Se", "Se", "Se", "Se", "Se", "Se", "Se", "Se", "Se", "Se", "Se", "Se", "Se", "Se", "Se", "Se", "Se", "Se", "Se", "Se", "Se", "Se", "Se", "Se", "Nb", "Nb", "Nb", "Nb", "Nb", "Nb", "Nb", "Nb", "Nb", "Nb", "Nb", "Nb", "Nb", "Nb", "Nb", "Nb", "Nb", "Nb", "Nb", "Se", "Se", "Se", "Se", "Se", "Se", "Se", "Se", "Se", "Se", "Se", "Se", "Se", "Se", "Se", "Se", "Se", "Se", "Se"], "positions_A": [[-23.196, -2.632, 25.875], [-23.185, -0.1, 21.772], [-21.012, -1.374, 23.826], [-23.17, -2.631, 20.052], [-23.194, -0.106, 27.589], [-18.823, -2.633, 25.879], [-18.834, -0.102, 21.76], [-16.644, -1.366, 23.828], [-18.828, -2.636, 20.034], [-18.823, -0.1, 27.593], [-21.007, 1.154, 25.879], [-21.011, 3.682, 21.771], [-18.818, 2.418, 23.817], [-21.015, 1.163, 20.045], [-21.008, 3.683, 27.588], [-23.193, 4.949, 25.879], [-23.19, 7.454, 21.764], [-21.0, 6.206, 23.824], [-23.195, 4.926, 20.05], [-23.198, 7.467, 27.593], [-16.635, 1.156, 25.876], [-16.646, 3.694, 21.768], [-14.45, 2.421, 23.813], [-16.661, 1.161, 20.054], [-16.633, 3.682, 27.592], [-18.816, 4.946, 25.876], [-18.82, 7.471, 21.758], [-16.629, 6.21, 23.826], [-18.829, 4.96, 20.045], [-18.821, 7.465, 27.596], [-21.004, 8.732, 25.878], [-21.0, 11.25, 21.761], [-18.82, 9.99, 23.841], [-20.993, 8.719, 20.041], [-21.012, 11.253, 27.596], [-12.265, 1.16, 25.876], [-12.254, 3.683, 21.77], [-10.077, 2.414, 23.821], [-12.262, 1.138, 20.059], [-12.265, 3.681, 27.593], [-14.451, 4.944, 25.875], [-14.445, 7.483, 21.761], [-12.266, 6.205, 23.816], [-14.444, 4.967, 20.058], [-14.445, 7.466, 27.594], [-16.637, 8.733, 25.879], [-16.641, 11.254, 21.754], [-14.455, 10.001, 23.831], [-16.637, 8.746, 20.032], [-16.636, 11.257, 27.598], [-12.269, 8.732, 25.878], [-12.265, 11.25, 21.772], [-10.079, 9.994, 23.816], [-12.252, 8.742, 20.05], [-12.264, 11.256, 27.59], [-14.455, 12.52, 25.876], [-14.461, 15.031, 21.767], [-12.267, 13.785, 23.818], [-14.466, 12.504, 20.043], [-14.451, 15.045, 27.594], [-11.734, -4.382, 16.676], [-8.282, -3.984, 16.679], [-10.368, -1.163, 16.72], [-12.432, 1.623, 16.556], [-6.934, -0.797, 16.707], [-9.005, 1.988, 16.69], [-11.103, 4.774, 16.624], [-3.434, -0.42, 16.708], [-5.532, 2.39, 16.664], [-7.595, 5.204, 16.709], [-9.676, 7.963, 16.668], [-0.017, -0.032, 16.72], [-2.057, 2.767, 16.712], [-4.138, 5.602, 16.722], [-6.187, 8.366, 16.736], [-0.668, 6.026, 16.646], [-2.727, 8.764, 16.588], [-4.798, 11.519, 16.655], [-1.394, 11.93, 16.571], [-10.14, -3.11, 15.039], [-6.628, -2.768, 15.036], [-8.778, -0.016, 15.019], [-10.739, 2.814, 14.957], [-5.271, 0.316, 15.05], [-7.447, 3.219, 15.041], [-9.434, 5.928, 15.02], [-1.81, 0.775, 15.029], [-3.859, 3.648, 15.056], [-5.982, 6.408, 15.038], [-7.982, 9.138, 15.046], [-11.574, -6.424, 15.035], [-0.497, 4.006, 15.035], [-2.557, 6.702, 14.988], [-4.64, 9.51, 14.989], [-12.128, -0.413, 14.968], [-1.162, 9.962, 14.903], [-3.273, 12.802, 14.978], [-12.922, 5.643, 14.963], [-11.732, -4.382, 13.413], [-8.284, -3.991, 13.421], [-10.326, -1.203, 13.304], [-12.399, 1.595, 13.301], [-6.911, -0.792, 13.377], [-8.937, 1.974, 13.323], [-11.062, 4.804, 13.324], [-3.454, -0.365, 13.337], [-5.521, 2.39, 13.453], [-7.577, 5.192, 13.37], [-9.668, 7.98, 13.415], [-0.016, 0.031, 13.303], [-2.078, 2.777, 13.384], [-4.175, 5.559, 13.343], [-6.23, 8.346, 13.323], [-0.679, 5.978, 13.344], [-2.782, 8.731, 13.312], [-4.84, 11.533, 13.346], [-1.406, 11.98, 13.3], [-11.966, -2.391, 10.313], [-8.514, -1.993, 10.313], [-10.585, 0.797, 10.313], [-12.656, 3.587, 10.313], [-7.133, 1.196, 10.313], [-9.204, 3.986, 10.313], [-11.275, 6.776, 10.313], [-3.682, 1.594, 10.313], [-5.753, 4.384, 10.313], [-7.824, 7.174, 10.313], [-9.895, -5.181, 10.313], [-0.23, 1.993, 10.313], [-2.301, 4.783, 10.313], [-4.372, 7.573, 10.313], [-6.443, 10.363, 10.313], [-0.92, 7.971, 10.313], [-2.991, 10.761, 10.313], [-5.062, -1.594, 10.313], [-1.611, 13.95, 10.313], [-10.125, -3.188, 8.661], [-6.673, -2.79, 8.661], [-8.744, 0.0, 8.661], [-10.815, 2.79, 8.661], [-5.292, 0.399, 8.661], [-7.364, 3.188, 8.661], [-9.434, 5.978, 8.661], [-1.841, 0.797, 8.661], [-3.912, 3.587, 8.661], [-5.983, 6.377, 8.661], [-8.054, 9.167, 8.661], [-11.505, -6.377, 8.661], [-0.46, 3.986, 8.661], [-2.531, 6.776, 8.661], [-4.602, 9.565, 8.661], [-12.196, -0.399, 8.661], [-1.15, 9.964, 8.661], [-3.222, 12.754, 8.661], [-12.886, 5.58, 8.661], [-11.966, -2.391, 6.991], [-8.514, -1.993, 6.991], [-10.585, 0.797, 6.991], [-12.656, 3.587, 6.991], [-7.133, 1.196, 6.991], [-9.204, 3.986, 6.991], [-11.275, 6.776, 6.991], [-3.682, 1.594, 6.991], [-5.753, 4.384, 6.991], [-7.824, 7.174, 6.991], [-9.895, -5.181, 6.991], [-0.23, 1.993, 6.991], [-2.301, 4.783, 6.991], [-4.372, 7.573, 6.991], [-6.443, 10.363, 6.991], [-0.92, 7.971, 6.991], [-2.991, 10.761, 6.991], [-5.062, -1.594, 6.991], [-1.611, 13.95, 6.991]]}}], "notes_on_the_results": {"notes": ["the contact's top layer has distorted, by up to 0.12 Å, as in a charge density wave that fits this cell or by the sheet's pull, while the slab's bottom was held flat, so the barriers and the step in the vacuum level include any change that this makes in the contact"]}, "run_times": ["starting structure from the learned potential PET-MAD (174 atoms): 61 s on 16 vCPUs (AMD EPYC).", "r²SCAN+rVV10 relaxation in our DFT code, 2 runs (174 atoms): 4,060 to 5,755 s each on 60 vCPUs (AMD EPYC).", "r²SCAN+rVV10 single point in our DFT code (174 atoms): 429 s on 60 vCPUs (AMD EPYC).", "r²SCAN+rVV10 single points on the whole and its two parts in our DFT code (174 atoms): 593 s on 60 vCPUs (AMD EPYC).", "HSE06 run on the free sheet of Bi₂Te₃ for its spin–orbit shifts, without the coupling, started from r²SCAN, in our DFT code (5 atoms): 61 s on 16 vCPUs (Intel Xeon).", "HSE06 run on the free sheet of Bi₂Te₃ for its spin–orbit shifts, with the coupling, started from r²SCAN, in our DFT code (5 atoms): 1,877 s on 16 vCPUs (Intel Xeon)."]}